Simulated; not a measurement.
{"formula": "Ni2Ru4Pt3", "space_group": "C2/m", "property": "Mössbauer parameters", "of": {"nucleus": "99Ru"}, "method": {"name": "r²SCAN", "program": "dft", "known_error": "In our tests its isomer shifts missed 11 measured ones by 0.06 mm/s on average, of a range of 1.9."}, "notes": ["The parameters are for atoms at rest. Velocities are for the γ ray of 89.4 keV. The coupling is eQVzz, for the excited level's tabulated quadrupole moment Q of +231 mb (Stone, IAEA, INDC(NDS)-0833, 2021). A site's number counts its element's sites in the structure's order.", "The isomer shift is against Ru metal, from the density at the nucleus by a straight line that is fitted to the measured shifts of 11 sites. Four of those are complex ions, which we calculated in salts of our own choice. We haven't compared this nucleus's calculated couplings with measured ones.", "Spin–orbit coupling is left out, which can move the gradients at and beside Pt. In our tests it moved some heavy elements' by next to nothing, and Bi's in Bi₂Se₃ by over half."], "structure": {"cell": {"a": 11.223, "b": 3.761, "c": 6.027, "beta": 107.33}, "sites": [["Ni", "4i", 0.2242, 0, 0.336], ["Ru", "4i", 0.1216, 0, 0.6772], ["Ru", "4i", 0.3269, 0, 0.0087], ["Pt", "2a", 0, 0, 0], ["Pt", "4i", 0.4392, 0, 0.6625]], "relaxed_in": "r²SCAN", "starting_structure": "a calculated one from the Alexandria database"}, "values": {"sites": {"Ru1": {"isomer_shift_mm_per_s": -0.14, "quadrupole_coupling_mm_per_s": -0.12, "Vzz_1e21_V_per_m2": -1.5, "asymmetry": 0.67, "Vzz_axis": "at 50° to its shortest bond (to Ru)"}, "Ru2": {"isomer_shift_mm_per_s": -0.02, "quadrupole_coupling_mm_per_s": -0.09, "Vzz_1e21_V_per_m2": -1.19, "asymmetry": 0.14, "Vzz_axis": "at 49° to its shortest bond (to Ru)"}}, "mean_isomer_shift_mm_per_s": -0.08}, "ground_state": {"method": "r²SCAN", "program": "dft", "energy_above_hull_meV_per_atom": 97, "magnetic_order": "none"}, "notes_on_the_results": {"notes": ["By Löwdin's projections, Ru1's d orbitals hold 7.24 electrons, and dxy + dx²−y² − (dxz + dyz)/2 − dz² is +0.01, with z along the axis of Vzz; Ru2's d orbitals hold 7.18 electrons, and dxy + dx²−y² − (dxz + dyz)/2 − dz² is −0.02, with z along the axis of Vzz. These counts move charge from anions to cations, so they compare only between sites with like neighbours, and to about 0.03 electron. A positive imbalance makes Vzz more positive, but uneven p orbitals, which aren't counted, often outweigh it."]}, "run_times": {"this_property": ["r²SCAN single point with electric field gradients, 2 runs (9 atoms): 33 s (3,402 k-points) and 40 s (1,617 k-points) on 16 vCPUs.", "r²SCAN single point (9 atoms, 784 k-points): 18 s on 16 vCPUs (AMD EPYC).", "Together these used 24 vCPU-minutes."]}}